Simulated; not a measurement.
{"formula": "CaCrO(PO4)", "space_group": "C2/c", "property": "band gap and magnetic moments under pressure", "method": {"name": "r²SCAN+U (U = 1 eV on Cr), from cells of slightly less and more volume with the shape and atoms relaxed, at 0 K", "program": "dft", "known_error": "In our tests of r²SCAN on nine mostly stiff crystals without moments, the gap's dE/d ln V was on average 1.0 eV from the measured one and its dE/dP 7 meV per GPa, though a soft crystal's error per GPa can be many times that, and those tests say nothing of a magnet's slopes."}, "notes": ["The remaining notes are on the crystal's structure and ground state.", "In our tests on oxides, the gap in r²SCAN with a U missed measured ones by 0.5 eV on average, and was about as often too wide as too narrow.", "r²SCAN+U can choose the wrong magnetic order, or give one to a crystal that really has none."], "values": {"gap_slope_with_pressure_meV_per_GPa": 17.4, "gap_slope_with_log_volume_eV": -2.18, "least_direct_gap_slope_with_log_volume_eV": -1.9, "log_moment_slope_with_log_volume": 0.14, "hydrostatic_bulk_modulus_GPa": 125}, "structure": {"cell": {"a": 6.556, "b": 8.622, "c": 6.942, "beta": 113.75}, "sites": [["Ca", "4e", 0, 0.3284, 0.25], ["Cr", "4a", 0, 0, 0], ["P", "4e", 0, 0.6813, 0.25], ["O", "4e", 0, 0.0785, 0.25], ["O", "8f", 0.1035, 0.2164, 0.6292], ["O", "8f", 0.1741, 0.4265, 0.9106]], "relaxed_in": "r²SCAN+U (U = 1 eV on Cr)", "starting_structure": "a calculated one from the Alexandria database"}, "ground_state": {"method": "r²SCAN+U", "program": "dft", "energy_above_hull_meV_per_atom": 65, "band_gap_eV": 2.29, "magnetic_order": "antiferromagnetic"}, "notes_on_the_results": {"notes": ["With 2% less and more volume (steps of 0.02 in ln V), and the shape and atoms relaxed, in the same magnetic order, the pressure changes by +2.62 and −2.38 GPa, which is a bulk modulus of 125 GPa. Each 1% of volume changes a by 0.46%, b by 0.19% and c by 0.40%, and the angles too.", "The r²SCAN+U gap changes by +43 meV when squeezed and by −44 meV when stretched, so dE/d ln V is −2.18 eV and dE/dP is 17.4 meV per GPa.", "The least direct gap changes by +37 meV when squeezed and by −39 meV when stretched, so its dE/d ln V is −1.90 eV and its dE/dP is 15.2 meV per GPa.", "The integral of the spin density's size, which is 0.37 μB per atom, changes by −0.28% when squeezed and by +0.29% when stretched, so d ln m/d ln V is 0.14."]}, "run_times": {"this_property": ["r²SCAN+U relaxation in a fixed cell, 7 runs (32 atoms, 120 k-points, spin-polarised): from 37 s (2 steps) to 59 s (5 steps) on 16 vCPUs (AMD EPYC), summing to 5.8 min.", "r²SCAN+U single point with band energies, 3 runs (32 atoms, 120 k-points, spin-polarised): from 32 s (bands at 36 k-points) to 43 s (bands at 57 k-points) on 16 vCPUs (AMD EPYC), summing to 1.8 min.", "Together these used 2.0 vCPU-hours."]}}